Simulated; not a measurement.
{"formula": "YNiAl3", "space_group": "Pnma", "property": "optical response and colour of a metal", "method": {"name": "r²SCAN", "program": "dft", "known_error": "In our tests on 21 metals, its reflectance near 633 nm missed the measured one by 4 percentage points in the median, but by 19 to 28 in copper, TiN and AuAl₂, and in an earlier test by 38 in VN."}, "notes": ["The spectrum is that of independent particles, without local fields or spin–orbit coupling. The free electrons' damping isn't calculated, but taken as 0.1 eV. The transitions between bands are smeared by 0.1 eV, and their lifetimes, which would smooth peaks and dips, are left out.", "A reflectance is a flat surface's at normal incidence, and the colour is that of its mirror reflection in daylight. They and ε are means over polarisations. The film is free-standing and has that mean ε, and the sunlight is AM1.5G. The sphere is far smaller than the wavelength, and a value for a range is a mean over photon energy. The dip is the lowest clear local minimum from 390 to 750 nm, and its place is only rough.", "The lowest plasmon is taken as the first energy at which ε₁ rises through zero with an ε₂ under 2, or under 5 if that zero is sharp. The strongest peak of energy loss can lie far higher. Over 8 eV ε₁ often grazes zero, so the plasmon can be many eV wide, and another zero could have counted. Its energy hasn't been tested against measurement."], "values": {"unscreened_plasma_energy_of_free_electrons_eV": 3.64, "least_unscreened_plasma_energy_over_polarisations_eV": 2.39, "polarisation_of_plasmon_and_onset": "along b", "lowest_plasmon_eV": 15.37, "interband_onset_eV": null, "reflectance_percent": {"450 nm": 53, "550 nm": 48, "633 nm": 53, "650 nm": 53}, "permittivity_at_633_nm": {"ε1": -0.23, "ε2": 19}, "dip_in_reflectance": {"wavelength_nm": 520, "reflectance_percent": 48}, "interband_ε2": {"0.5 eV": 58, "0.75 eV": 41, "1 eV": 29, "1.25 eV": 25, "1.5 eV": 22, "2 eV": 18, "3 eV": 17, "5 eV": 9.3}, "plasmonic_quality_−ε1/ε2_at_633_nm": 0.01, "colour_CIELAB": {"L*": 75, "a*": 4, "b*": -3, "C*": 5}, "sunlight_absorbed_by_an_opaque_piece_percent": 44, "daylight_through_a_10_nm_film_percent": 25, "width_of_hyperbolic_range_eV": 0.0, "absorption_of_a_small_sphere_in_water_um2_per_um3": {"400 to 700 nm": 13, "700 to 1350 nm": 5.9}, "mean_interband_ε2_from_800_to_2500_nm": 33}, "structure": {"cell": {"a": 8.12, "b": 4.029, "c": 10.602}, "sites": [["Y", "4c", 0.186, 0.25, 0.0082], ["Ni", "4c", 0.1068, 0.25, 0.3572], ["Al", "4c", 0.0544, 0.25, 0.5833], ["Al", "4c", 0.3565, 0.25, 0.7228], ["Al", "4c", 0.3847, 0.25, 0.2835]], "relaxed_in": "r²SCAN", "starting_structure": "a calculated one from the Materials Project"}, "ground_state": {"method": "r²SCAN", "program": "dft", "energy_above_hull_meV_per_atom": 0, "magnetic_order": "none"}, "notes_on_the_results": {"notes": ["The free electrons' plasma energy is 3.64 eV (2.9 along a, 5.1 along b and 2.4 along c). The plasmon is given for light polarised along b, where the crystal conducts best. That polarisation's ε₁ first rises through zero at 1.53 eV, but with an ε₂ of 16 that is too damped to count as a plasmon. The lowest zero that is sharp, or has little loss, is the plasmon at 15.37 eV.", "For light polarised along b, the ε₂ of the transitions between bands is already over 1 at 0.3 eV, the lowest energy that is looked at, so no onset is given. A clear window, in which it stays under 1 just above the plasmon, is looked for only where the plasmon lies under 5 eV.", "At 633 nm, by axis, ε is −2.8 + 23i along a, 3.0 + 14i along b and −0.85 + 20i along c. Depending on the polarisation, it reflects 58% along a, 45% along b and 55% along c, a contrast of 13 points.", "The absorption of a small sphere of it in water has no strong, clear peak between 0.5 and 5 eV, but rises to 57 μm² per μm³ by 5 eV. The sphere's plasmon needs ε₁ near −3.5 and a small ε₂.", "From 0.31 eV to 1.52 eV, ε₁ is negative for one polarisation and positive for another, and that is the widest of several such stretches. But to count as hyperbolic it has to be larger in size than ε₂ in both, and no such range is 0.05 eV wide. Within that stretch it comes nearest at 1.18 eV, where ε is 9.4 + 33i along a, −5.5 + 18i along b and −6.0 + 30i along c."]}, "run_times": {"this_property": ["r²SCAN single point with independent-particle optics (20 atoms, 168 k-points, 142 empty bands): 15 min on 16 vCPUs (AMD EPYC)."]}}